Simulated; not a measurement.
{"series": "acac* + H2O* → Hacac* + OH* (Hacac is acetylacetone (enol), C5H8O2) (acac is acetylacetonate, C5H7O2), on the clean faces of conductors", "what_changes": "the face", "about": "These values are gathered from the members' own records, and the series may have further members that aren't given here. A pair of members is compared in the methods that have both. The methods disagree on it if two put it in opposite orders, each by more than any stated margin, and it's otherwise too close to tell if one is within that margin. Signs are counted likewise. A percentage is null where the mean size is within the margin. Agreement between methods doesn't show that they're right.", "quantities": [{"quantity": "the reaction's energy, in eV", "methods_and_checks": ["Plane-wave PAW DFT. rev-vdW-DF2 made the structures and vibrations, from starts that learned potentials proposed, and r²SCAN+rVV10, optB88-vdW and RPBE are single points on those structures. optB88-vdW is close kin to rev-vdW-DF2, so their agreement shows little, and RPBE has no dispersion, so it binds large fragments too weakly. A star marks what is adsorbed. Each fragment is alone in its cell on a clean face, where a film that grows is crowded and rough. Energies are electronic, with no zero-point energy unless they say so. Against 9 binding energies of H, O and small molecules on Ru, Rh and Ir, derived from measurements, the mean absolute error was 0.33 eV (29% of the mean size) in rev-vdW-DF2, 0.49 (43%) in r²SCAN+rVV10, 0.33 (29%) in optB88-vdW and 0.29 (25%) in RPBE. In rev-vdW-DF2, all of them were too strong. RPBE's error is mostly that of NH₃ and two alkanes, which it binds too weakly or not at all. In rev-vdW-DF2, 7 differences between them of over 0.2 eV (0.61 on average) were 25% off, and 100% had the right sign. So rev-vdW-DF2 missed our pass mark (0.2 eV and 25%, with differences under 50% off and 85% right in sign). Trends between faces are barely tested. No measured case had a halogen, a precursor or a large ligand, or was on Mo or a compound."], "members": [{"member": "Co(0001)", "rev-vdW-DF2": 0.01, "r²SCAN+rVV10": 0.01, "optB88-vdW": 0.02, "RPBE": 0.2}, {"member": "Cu(111)", "rev-vdW-DF2": -0.08, "r²SCAN+rVV10": 0.0, "optB88-vdW": -0.07, "RPBE": -0.1}, {"member": "Ir(100)", "rev-vdW-DF2": -0.32, "r²SCAN+rVV10": -0.39, "optB88-vdW": -0.31, "RPBE": -0.11}, {"member": "Ir(111)", "rev-vdW-DF2": 0.34, "r²SCAN+rVV10": 0.3, "optB88-vdW": 0.35, "RPBE": 0.52}, {"member": "Ir(211)", "rev-vdW-DF2": -0.14, "r²SCAN+rVV10": -0.18, "optB88-vdW": -0.14, "RPBE": 0.02}, {"member": "Mo(110)", "rev-vdW-DF2": -0.2, "r²SCAN+rVV10": -0.29, "optB88-vdW": -0.09, "RPBE": 0.09}, {"member": "Mo(111)", "rev-vdW-DF2": 0.03, "r²SCAN+rVV10": -0.03, "optB88-vdW": -0.01, "RPBE": 0.13}, {"member": "Mo(321)", "rev-vdW-DF2": -0.45, "r²SCAN+rVV10": -0.54, "optB88-vdW": -0.53, "RPBE": -0.65}, {"member": "Ni(111)", "rev-vdW-DF2": 0.0, "r²SCAN+rVV10": -0.03, "optB88-vdW": 0.0, "RPBE": 0.11}, {"member": "Pt(111)", "rev-vdW-DF2": 0.3, "r²SCAN+rVV10": 0.27, "optB88-vdW": 0.32, "RPBE": 0.51}, {"member": "Rh(100)", "rev-vdW-DF2": -0.34, "r²SCAN+rVV10": -0.41, "optB88-vdW": -0.33, "RPBE": -0.12}, {"member": "Rh(111)", "rev-vdW-DF2": 0.08, "r²SCAN+rVV10": 0.0, "optB88-vdW": 0.11, "RPBE": 0.3}, {"member": "Rh(211)", "rev-vdW-DF2": -0.24, "r²SCAN+rVV10": -0.24, "optB88-vdW": -0.21, "RPBE": -0.18}, {"member": "Ru(0001)", "rev-vdW-DF2": 0.06, "r²SCAN+rVV10": 0.05, "optB88-vdW": 0.06, "RPBE": 0.2}, {"member": "Ru(10-11)", "rev-vdW-DF2": 0.05, "r²SCAN+rVV10": 0.05, "optB88-vdW": 0.02, "RPBE": 0.2}, {"member": "Ru(10-15)", "rev-vdW-DF2": -0.22, "r²SCAN+rVV10": -0.25, "optB88-vdW": -0.22, "RPBE": -0.11}], "agreement": {"margin": 0.05, "all methods but RPBE": {"on_each_member's_sign": {"agree": 9, "disagree": 0, "too_close_to_tell": 7}, "on_each_pair's_order": {"agree": 93, "disagree": 0, "too_close_to_tell": 27}}, "all methods": {"on_each_member's_sign": {"agree": 7, "disagree": 1, "too_close_to_tell": 8}, "on_each_pair's_order": {"agree": 83, "disagree": 5, "too_close_to_tell": 32}}, "r²SCAN+rVV10 against rev-vdW-DF2": {"on_each_member's_sign": {"agree": 9, "disagree": 0, "too_close_to_tell": 7}, "on_each_pair's_order": {"agree": 95, "disagree": 0, "too_close_to_tell": 25}, "mean_difference": -0.035, "mean_absolute_difference_as_percent_of_the_mean_size": 25.2, "mean_absolute_difference_in_changes_between_members_as_percent_of_their_mean_size": 18.9}, "optB88-vdW against rev-vdW-DF2": {"on_each_member's_sign": {"agree": 12, "disagree": 0, "too_close_to_tell": 4}, "on_each_pair's_order": {"agree": 101, "disagree": 0, "too_close_to_tell": 19}, "mean_difference": 0.00562, "mean_absolute_difference_as_percent_of_the_mean_size": 13.6, "mean_absolute_difference_in_changes_between_members_as_percent_of_their_mean_size": 15.4}, "RPBE against rev-vdW-DF2": {"on_each_member's_sign": {"agree": 10, "disagree": 1, "too_close_to_tell": 5}, "on_each_pair's_order": {"agree": 91, "disagree": 5, "too_close_to_tell": 24}, "mean_difference": 0.133, "mean_absolute_difference_as_percent_of_the_mean_size": 89.9, "mean_absolute_difference_in_changes_between_members_as_percent_of_their_mean_size": 46.9}}}, {"quantity": "the barrier, as the rise from the reactants to the highest of them, the top and the products, in eV", "methods_and_checks": ["Plane-wave PAW DFT. rev-vdW-DF2 made the structures and vibrations, from starts that learned potentials proposed, and r²SCAN+rVV10, optB88-vdW and RPBE are single points on those structures. optB88-vdW is close kin to rev-vdW-DF2, so their agreement shows little, and RPBE has no dispersion, so it binds large fragments too weakly. A star marks what is adsorbed. Each fragment is alone in its cell on a clean face, where a film that grows is crowded and rough. Energies are electronic, with no zero-point energy unless they say so. Against 15 barriers of small molecules on Ru, Rh, Ir and NiAl, derived from measurements (three are those of functionals that match molecular beams, one of them RPBE), the mean absolute error was 0.41 eV (46% of the mean size) in rev-vdW-DF2, 0.50 (55%) in r²SCAN+rVV10, 0.35 (39%) in optB88-vdW and 0.16 (18%) in RPBE. On average rev-vdW-DF2 put the 7 from the gas 0.56 eV (77%) too low, the 5 splittings on the surface 0.29 eV (31%) too low and the 3 recombinations 0.28 eV (22%) too high. In rev-vdW-DF2, 29 differences between them of over 0.2 eV (0.87 on average) were 58% off, and 86% had the right sign. So rev-vdW-DF2 missed our pass mark (0.2 eV and 25%, with differences under 50% off and 85% right in sign). RPBE met it. Trends between faces are barely tested. No measured case had a halogen, a precursor or a large ligand, or was on Mo or a silicide."], "members": [{"member": "Co(0001)", "rev-vdW-DF2": 0.3, "r²SCAN+rVV10": 0.62, "optB88-vdW": 0.28, "RPBE": 0.52}, {"member": "Cu(111)", "note": "The minimum just before the top, with the reactants side by side, lies 0.18 eV below them apart, so the barrier from there is that much higher.", "rev-vdW-DF2": 0.06, "r²SCAN+rVV10": 0.11, "optB88-vdW": 0.06, "RPBE": 0.2}, {"member": "Ir(100)", "rev-vdW-DF2": 0.58, "r²SCAN+rVV10": 0.64, "optB88-vdW": 0.59, "RPBE": 0.93}, {"member": "Ir(111)", "note": "The minimum just after the top lies 0.21 eV below the products apart, so the way back from there is that much higher.", "rev-vdW-DF2": 0.34, "r²SCAN+rVV10": 0.3, "optB88-vdW": 0.35, "RPBE": 0.52}, {"member": "Ir(211)", "rev-vdW-DF2": 0.28, "r²SCAN+rVV10": 0.31, "optB88-vdW": 0.22, "RPBE": 0.39}, {"member": "Mo(110)", "rev-vdW-DF2": 0.17, "r²SCAN+rVV10": 0.16, "optB88-vdW": 0.2, "RPBE": 0.43}, {"member": "Mo(111)", "rev-vdW-DF2": 0.15, "r²SCAN+rVV10": 0.2, "optB88-vdW": 0.1, "RPBE": 0.14}, {"member": "Mo(321)", "rev-vdW-DF2": 0.41, "r²SCAN+rVV10": 0.4, "optB88-vdW": 0.39, "RPBE": 0.57}, {"member": "Ni(111)", "rev-vdW-DF2": 0.21, "r²SCAN+rVV10": 0.21, "optB88-vdW": 0.22, "RPBE": 0.37}, {"member": "Pt(111)", "rev-vdW-DF2": 0.3, "r²SCAN+rVV10": 0.27, "optB88-vdW": 0.32, "RPBE": 0.51}, {"member": "Rh(100)", "rev-vdW-DF2": 0.13, "r²SCAN+rVV10": 0.08, "optB88-vdW": 0.14, "RPBE": 0.52}, {"member": "Rh(111)", "note": "The saddle's mode hardly changes the reacting O–H or O–H distance, so it's mainly another motion, such as a turn, a slide or an approach to the slab.", "rev-vdW-DF2": 0.28, "r²SCAN+rVV10": 0.24, "optB88-vdW": 0.28, "RPBE": 0.45}, {"member": "Rh(211)", "rev-vdW-DF2": 0.26, "r²SCAN+rVV10": 0.31, "optB88-vdW": 0.23, "RPBE": 0.22}, {"member": "Ru(0001)", "rev-vdW-DF2": 0.18, "r²SCAN+rVV10": 0.17, "optB88-vdW": 0.16, "RPBE": 0.3}, {"member": "Ru(10-11)", "note": "The saddle's mode hardly changes the reacting O–H or O–H distance, so it's mainly another motion, such as a turn, a slide or an approach to the slab.", "rev-vdW-DF2": 0.56, "r²SCAN+rVV10": 0.63, "RPBE": 0.6}, {"member": "Ru(10-15)", "r²SCAN+rVV10": 0.5, "optB88-vdW": 0.45, "RPBE": 0.79}]}]}